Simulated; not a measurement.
{"formula": "SrY4Si3O13", "space_group": "P6_3", "property": "spontaneous polarisation and its reversal", "method": {"name": "r²SCAN, by the Berry phase along a path from a relaxed non-polar structure, at 0 K", "program": "The DFT code, with our own scripts for that structure, the path, the branch and the barrier", "known_error": "In our tests on 22 ferroelectric phases, the polarisation at 0 K was typically 28% from the one measured at finite temperature and usually too high, by half or more in all five with barriers under 5 meV per atom. At worst it was 6.6 times the measured one in SrBi₂Ta₂O₉ and 3.5 times in Sn₂P₂S₆, or 1.9 and 2.3 times other published values, which we took up only after seeing those misses. No measurement tests the barrier or the field."}, "notes": ["The polarisation by this route is the change from the reference, a non-polar structure halfway to the reversed crystal, on the one branch that the Berry phase follows over 8 points of a path from there to the crystal, which are interpolated and not relaxed. It is the charge that this route carries, and one that moves other atoms, or turns whole molecules, can give another size or the opposite sign.", "The reference was relaxed with its symmetry held, and is given with its own axes, origin and order of sites.", "References were sought only in the crystal's primitive cell. An antipolar order that needs a larger cell wasn't tried, and could lie far lower, even below the crystal.", "The remaining notes are on the crystal's structure and ground state.", "The gap in r²SCAN is typically 20 to 30% too narrow, by our tests."], "caution": "Some of these results are doubtful; see the notes after them.", "structure": {"cell": {"a": 9.363, "c": 6.901}, "sites": [["Sr", "2b", "1/3", "2/3", -0.0001], ["Y", "2b", "1/3", "2/3", 0.5007], ["Y", "6c", 0.0052, 0.2368, 0.752], ["Si", "6c", 0.0254, 0.3932, 0.2482], ["O", "2a", 0, 0, 0.2385], ["O", "6c", 0.0796, 0.3227, 0.4335], ["O", "6c", 0.0994, 0.3447, 0.0618], ["O", "6c", 0.1171, 0.5929, 0.2739], ["O", "6c", 0.1726, 0.6944, 0.7284]], "relaxed_in": "r²SCAN", "starting_structure": "a guess, made by putting other elements into another crystal's structure, and relaxing or resizing it with learned potentials"}, "values": {"spontaneous_polarisation_μC_per_cm2": null, "switching_barrier_upper_bound_meV_per_atom": 150, "polar_well_depth_upper_bound_meV_per_atom": 133, "ideal_switching_field_upper_bound_MV_per_cm": null, "polarisation_by_this_route_μC_per_cm2": 1.6, "its_components_along_the_axes_μC_per_cm2": {"c": 1.6}, "quanta_between_branches_μC_per_cm2": {"c": 21.1}, "shifts_along_the_polarisation_Å": {"Sr": 0.01, "Y1": 0.01, "Y2": 0.02, "Si": 0.0, "O1": -0.07, "O2": 0.05, "O3": -0.06, "O4": 0.02, "O5": 0.02}, "reference_band_gap_eV": 4.43, "reference_energy_above_the_crystal_meV_per_atom": 133, "reference_structure": {"space_group": "P6_322", "cell": {"a": 9.309, "c": 7.032}, "sites": [["Sr", "2c", "1/3", "2/3", 0.25], ["Y", "2d", "1/3", "2/3", 0.75], ["Y", "6g", 0.2367, 0, 0], ["Si", "6g", 0.5835, 0, 0], ["O", "2a", 0, 0, 0], ["O", "12i", 0.0149, 0.3116, 0.3223], ["O", "12i", 0.1472, 0.5382, 0.9771]]}}, "ground_state": {"method": "r²SCAN", "program": "dft", "energy_above_hull_meV_per_atom": 0, "magnetic_order": "none"}, "notes_on_the_results": {"notes": ["The polarisation is given as this route's and not as the crystal's, since the route carries so little charge for its barrier that a field is unlikely to drive it.", "The shifts of the crystal's sites run from the reference to the crystal, and are measured from the mean of the O atoms. The largest shift in any direction is 1.36 Å, of O.", "The path has a hump, 60% of the way from the crystal to the reference. It may be far smaller or absent on a better path, and another route could be easier. Without the hump, the barrier would be the reference's own height.", "No switching field is given, since the polarisation, as interpolated over 4 even steps, grows only slowly along part of the path, or falls there.", "The path has a gap at every point that was calculated.", "The search went on to far references, which take a large shear, or a shift of over 1.2 Å for some atom or 0.56 Å as a root mean square. Their paths' values are printed only for comparison, since a real crystal may well not switch by so long a route.", "A far one, in space group P6_3/m, lies 309 meV per atom above the crystal. Its unrelaxed path's barrier is 309 meV per atom, and it carries 51.2 μC/cm²."]}, "run_times": {"this_property": ["r²SCAN relaxation, 2 runs (42 atoms, 36 k-points, 9 steps): 22 to 38 s each on 16 vCPUs (Intel Xeon).", "r²SCAN single point, 2 runs (42 atoms, 96 k-points): 10 to 21 s each on 16 vCPUs.", "r²SCAN single point with band energies, 4 runs (42 atoms, 36 k-points): from 11 s (bands at 12 k-points) to 28 s (bands at 49 k-points) on 16 vCPUs (AMD EPYC), summing to 82 s.", "r²SCAN single point with Berry-phase polarisation, 18 runs (42 atoms, 36 k-points): 33 to 74 s each on 4 vCPUs (Intel Xeon), summing to 16 min.", "Together these used 1.9 vCPU-hours."]}}